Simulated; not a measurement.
{"formula": "MnCr2F8", "space_group": "I-42m", "property": "magnetic ground state among collinear orders", "method": {"name": "r²SCAN+U (U = 1.7 eV on Mn and 1 eV on Cr)", "program": "dft", "known_error": "On oxides and halides with a U in our tests, it told rightly whether a magnet has a net moment or is an antiferromagnet in 158 of 184, missed measured ordered moments by 0.3 μB on average, and gave an order to 10 of 11 that really have none. Its competing phases and elements may have used one too. Put on one zero, their energies agreed within 0.13 meV per atom in nine of ten, but about one magnetic run in fifty ended in another state."}, "notes": ["The moments are spins alone, and a site's is that within a sphere whose radius is about 0.4 of its atom's shortest bond.", "A label such as F2 counts that element's sites, in the structure's order.", "In our tests on five chlorides and bromides, the gap in r²SCAN with a U was up to 1.5 eV too narrow. We have tested no fluoride, whose gap may be several eV too narrow."], "caution": "Some of these results are doubtful; see the notes after them.", "structure": {"cell": {"a": 4.639, "c": 11.409}, "sites": [["Mn", "2a", 0, 0, 0], ["Cr", "4e", 0, 0, 0.3147], ["F", "8i", 0.2049, 0.2049, 0.1889], ["F", "8i", 0.2131, 0.2131, 0.4237]], "relaxed_in": "r²SCAN+U (U = 1.7 eV on Mn and 1 eV on Cr)", "starting_structure": "a calculated one from the Open Quantum Materials Database"}, "values": {"magnetic_order": "ferromagnetic", "kind_of_order_is_decided_in_this_method": false, "net_moment_μB_per_formula_unit": 11.0, "magnetisation_T": 1.04, "site_moments_μB": {"Mn": 4.22, "Cr": 2.4, "F2": 0.05}, "list_of_orders": [{"order": "parallel spins", "energy_meV_per_magnetic_atom": 0}, {"order": "spins opposed in half of the Cr–Mn pairs at 3.59 Å, half of the Cr–Cr pairs at 3.60 Å, half of the Cr–Mn pairs at 3.90 Å and all of the Cr–Cr pairs at 4.23 Å", "energy_meV_per_magnetic_atom": 0.2}, {"order": "spins opposed in all of the Cr–Mn pairs at 3.59 Å, all of the Cr–Cr pairs at 3.60 Å, none of the Cr–Mn pairs at 3.90 Å and none of the Cr–Cr pairs at 4.23 Å", "energy_meV_per_magnetic_atom": 1.3}, {"order": "spins opposed in none of the Cr–Mn pairs at 3.59 Å, all of the Cr–Cr pairs at 3.60 Å, all of the Cr–Mn pairs at 3.90 Å and none of the Cr–Cr pairs at 4.23 Å", "energy_meV_per_magnetic_atom": 5.9}, {"order": "Cr opposed to Mn (spins opposed in all of the Cr–Mn pairs at 3.59 Å, none of the Cr–Cr pairs at 3.60 Å, all of the Cr–Mn pairs at 3.90 Å and none of the Cr–Cr pairs at 4.23 Å)", "energy_meV_per_magnetic_atom": 7.7}]}, "ground_state": {"method": "r²SCAN+U", "program": "dft", "energy_above_hull_meV_per_atom": 42}, "notes_on_the_results": {"notes": ["By their coarse meshes of k-points, the list's energies can be several meV off.", "The magnetic order is undecided, since the lowest states are too close to rank with confidence. One of them has opposed spins and no net moment, and the values are for another. The pairs that F bridges at over 140° are Cr–F–Mn at 3.90 Å (163°).", "This is the lowest state found from 13 collinear starts. The list's distances and energies, per Mn or Cr atom, are from rougher runs with fewer k-points, on the structure relaxed from parallel spins. With the full k-points, and relaxed only where that promised a gain, the best other state lies 0.2 meV per Mn or Cr atom higher. The gap depends on the order: in r²SCAN+U and on the same k-points, another state, with opposed spins and no net moment, has a gap that is 0.22 eV wider. In the rougher runs, an opposed order at +1.3 meV per Mn or Cr atom has a gap in r²SCAN+U that is 0.40 eV wider than parallel spins'. The list leaves out further states, from +1.4 up."]}}